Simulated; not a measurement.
{"property": "adsorption energy", "adsorbate": "Sn(dmamp)2", "adsorbate_name": "bis(1-dimethylamino-2-methyl-2-propoxo)tin", "adsorbate_formula": "C12H28N2O2Sn", "surface": "bare Cu(111)", "series": ["Adsorption of compounds of Sn on bare Cu(111), changing the ligands", "Adsorption of the compounds M(dmamp)2 on bare Cu(111), changing the central atom M", "Adsorption of Sn(dmamp)2 on the metals, nitrides and oxides that meet in selective deposition, changing the surface"], "definition": "The energy of the slab with one adsorbate, less those of the relaxed clean slab and the free adsorbate, so that a negative one means binding. It has no zero-point, thermal or spin–orbit term.", "method": "Plane-wave PAW DFT, with a dipole correction and Gaussian smearing of 0.2 eV, extrapolated to none. r²SCAN+rVV10 relaxed the slabs at a cutoff of 570 eV with a shifted 2×2 mesh, and their energies are single points with a shifted 3×3 mesh. rev-vdW-DF2 and vdW-DF2 each relaxed the lowest structure and its references again, with no search of its own (so a looser form may be lower in it) and with the slab scaled to its own lattice, at 510 eV (570 for vdW-DF2). The free adsorbate is in a box, at Γ with 0.01 eV of smearing, relaxed from a conformer that the learned potential OrbMol chose. The DFT code's cutoffs are the middle of a smooth edge, and its single points have its search for lower electronic states. The slab's runs have no spin.", "slab": "The slab was cut from the bulk crystal, with 4 atomic layers. The lowest 2 are held at the bulk's places. Its pattern was then repeated in a wider cell. Its cell has 108 Cu, and one adsorbate on one side, which is 0.67 per nm².", "search": "The learned potential PET-MAD with D3 and another learned potential proposed poses from 240 starts and 48 further moves. DFT took a few steps in 10 trials, and went on to relax 4. The search was for the whole molecule, and didn't look for its reactions, whose products may lie much lower. Starts were put in contact, so a barrier may lie between the gas and a structure here.", "known_errors": "Against 16 measured energies of NH₃ and small organic molecules on Cu, Ag, Au and Pt, r²SCAN+rVV10 failed our check. It missed them by 0.22 eV on average (31% of their mean), always binding too strongly, and changes between like cases by 0.22 eV (42%). The other methods' errors in the energies were 11% in rev-vdW-DF2, 34% in vdW-DF2 and 55% in RPBE (4 cases). None of those adsorbates had Sn. Against the RPA on its own structures, on Cu, Ru, Mo and TiN, r²SCAN+rVV10 bound molecules more strongly by 0.42 eV on average (44%, in 38 cases), and atoms and radicals by 0.45 eV (12%, in 17). rev-vdW-DF2 did so by 21% and 13%. In 70 random cases, two searches that were at least as thorough as this one differed by over 0.05 eV in five (by up to 1.2 eV, or about 50%), and in a sixth only one of them found a minimum with the molecule whole. So a lower structure is missed in a few per cent or more. In 25 cases, 1.3 to 2 times the area moved the energy by 0.02 eV on average (1%), and 0.19 at most. On ten metallic faces two more held layers moved CO's and O's energies by 0.06 eV on average (2%), and by 0.13 at most.", "doubts": ["Some of these results are doubtful; see the notes after them."], "adsorption_energy_eV": {"r²SCAN+rVV10": -2.26, "rev-vdW-DF2": -1.67, "vdW-DF2": -0.96}, "agreement": "The 3 functionals agree on the sign. They span 1.30 eV, or 58% of r²SCAN+rVV10's value.", "in_r²SCAN+rVV10": {"geometry": {"about": "A bond here is a distance within 0.4 Å of the sum of two covalent radii, or 0.3 Å with H.", "binding": "Its Sn is bonded to 1 Cu of the surface; 1 of its O is bonded to 1 Cu of the surface; 1 of its N is bonded to 1 Cu of the surface. Within the adsorbate 1 Sn–N bond opened.", "bonds_to_the_surface": {"adsorbate Sn (which had bonds to 2 N and 2 O) to surface Cu": {"ang": [2.48], "bond_index_ICOBI": [0.29]}, "adsorbate O (which had bonds to 1 C and 1 Sn) to surface Cu": {"ang": [2.19], "bond_index_ICOBI": [0.12]}, "adsorbate N (which had bonds to 3 C and 1 Sn) to surface Cu": {"ang": [2.32], "bond_index_ICOBI": [0.14]}}, "height_of_its_lowest_O_over_the_outermost_Cu_ang": 2.33, "its_most_changed_bonds_free_and_adsorbed_ang": {"Sn–N": [[2.519, 4.186], [2.541, 2.35]], "C–O": [[1.401, 1.427], [1.403, 1.424]], "Sn–O": [[2.054, 2.038], [2.064, 2.064]]}, "angles_free_and_adsorbed_deg": {"at its bonded O": [[119.0], [120.8]]}, "largest_move_in_the_slab_but_for_H_ang": {"Cu": 0.19}, "shortest_distance_to_its_periodic_images_ang": 3.65}, "parts_of_the_energy_eV": {"straining_the_slab": 0.18, "straining_the_adsorbate": 0.67, "between_its_periodic_images_without_the_slab": -0.03, "joining_the_two_in_those_shapes": -3.08}, "rVV10's_term_within_the_whole_eV": -1.22, "bader_charges_e": {"net_on_the_adsorbate's_atoms": 0.15, "at_its_closest_bonds_before_and_after": {"adsorbate Sn (which had bonds to 2 N and 2 O)": [1.27, 1.37], "adsorbate O (which had bonds to 1 C and 1 Sn)": [-1.22, -1.19], "adsorbate N (which had bonds to 3 C and 1 Sn)": [-1.07, -1.04], "surface Cu": [-0.03, -0.13]}}, "dipole_of_the_free_adsorbate_debye": 0.59, "work_function_clean_and_covered_eV": [4.94, 3.15], "d_band_centre_of_the_clean_site_from_the_fermi_level_eV": {"Cu": -2.6}, "other_relaxed_structures": [{"binding": "Its Sn is bonded to 3 Cu of the surface; 1 of its O is bonded to 1 Cu of the surface; 1 of its N is bonded to 1 Cu of the surface. Within the adsorbate 1 Sn–N bond opened.", "closest_bonds": ["adsorbate Sn (which had bonds to 2 N and 2 O) to surface Cu, 2.50 Å", "adsorbate Sn (which had bonds to 2 N and 2 O) to surface Cu, 2.73 Å"], "energy_from_the_same_zero_eV": -2.25}, {"binding": "Its Sn is bonded to 3 Cu of the surface; 1 of its O is bonded to 1 Cu of the surface. Within the adsorbate 1 Sn–N bond opened.", "closest_bonds": ["adsorbate Sn (which had bonds to 2 N and 2 O) to surface Cu, 2.62 Å", "adsorbate Sn (which had bonds to 2 N and 2 O) to surface Cu, 2.77 Å"], "energy_from_the_same_zero_eV": -2.24}], "structure": {"about": "In Å, from the slab's nearest atom, with z along the outward normal.", "cell_ang": [[13.081, 0.0, 0.0], [-6.541, 11.329, 0.0], [0.0, 0.0, 30.0]], "adsorbate": ["Sn -0.33 -2.56 2.46", "O -0.84 -1.31 3.99", "C -0.39 0.04 4.11", "C 1.14 0.09 4.13", "C -0.93 0.57 5.43", "C -0.81 0.87 2.88", "N -2.22 1.17 2.55", "C -3.18 0.12 2.90", "C -2.67 2.44 3.13", "H 1.56 -0.24 3.17", "H 1.51 1.09 4.33", "H 1.51 -0.58 4.91", "H -0.49 0.00 6.26", "H -2.01 0.49 5.50", "H -0.65 1.62 5.57", "H -0.29 1.83 2.89", "H -0.39 0.32 2.03", "H -4.16 0.40 2.50", "H -3.27 -0.02 3.98", "H -2.89 -0.84 2.46", "H -1.99 3.24 2.82", "H -2.72 2.40 4.22", "H -3.67 2.67 2.74", "O -2.12 -3.59 2.38", "C -2.66 -4.22 3.54", "C -3.12 -5.63 3.21", "C -3.85 -3.40 4.03", "C -1.57 -4.20 4.66", "N -0.18 -4.19 4.15", "C 0.22 -5.48 3.55", "C 0.75 -3.81 5.22", "H -3.94 -5.58 2.48", "H -2.34 -6.25 2.77", "H -3.51 -6.13 4.10", "H -3.54 -2.38 4.25", "H -4.29 -3.84 4.92", "H -4.61 -3.37 3.24", "H -1.68 -3.28 5.23", "H -1.71 -5.06 5.33", "H 1.27 -5.42 3.25", "H 0.10 -6.29 4.28", "H -0.37 -5.69 2.67", "H 1.76 -3.75 4.80", "H 0.74 -4.55 6.02", "H 0.46 -2.83 5.60"], "nearest_atoms_of_the_slab": ["Cu 0.00 0.00 0.00", "Cu -2.24 -3.80 0.21", "Cu -2.22 1.28 0.23", "Cu 0.02 -2.51 0.01", "Cu -4.41 0.00 0.01", "Cu -4.42 -5.05 0.03", "Cu -2.19 -1.27 0.00", "Cu -0.01 -5.05 0.03", "Cu -2.20 -6.32 0.02", "Cu -4.41 2.53 0.03", "Cu -2.20 3.80 0.03", "Cu -0.01 2.54 0.02", "Cu -4.38 -7.56 0.04", "Cu -0.03 -7.56 0.05", "Cu -4.41 -2.52 0.03", "Cu 2.20 -1.25 0.04", "Cu 2.17 1.27 0.04", "Cu 2.16 -6.30 0.04", "Cu -6.57 1.26 0.05", "Cu -6.57 -6.29 0.05", "Cu 2.18 -3.79 0.06", "Cu -2.20 -8.82 0.05", "Cu -6.57 -3.78 0.05", "Cu -6.57 -1.26 0.05"]}}, "as_the_other_functionals_relaxed_it": {"rev-vdW-DF2": {"lattice_longer_by_percent": 1.3, "bond_from_its_Sn_to_Cu_ang": 2.54}, "vdW-DF2": {"lattice_longer_by_percent": 5.4, "binding": "Its Sn is bonded to 1 Cu of the surface; 1 of its O is bonded to 1 Cu of the surface. Within the adsorbate 1 Sn–N bond opened.", "bond_from_its_Sn_to_Cu_ang": 2.85}}, "orbital_levels_from_the_vacuum_eV": {"about": "An empty level within 1.2 eV of the vacuum is left out.", "r²SCAN+rVV10": {"free_adsorbate": {"highest_filled": -4.6}}}, "notes_on_the_results": {"doubts": ["It counts as whole, but has 1 Sn–N bond stretched by over 18%, and so has gone part of the way to a reaction."]}, "runs_below": "They are those on the slab with its adsorbate, and any that ran out of memory. The references' had like inputs, and are left out with their warnings. The first steps were stopped after six on purpose, which the DFT code can call a failure.", "run_times": ["relaxations with a learned potential, and not DFT (153 atoms): 53 s on one shared H100.", "search for poses with the learned potential PET-MAD-S 1.6.0 and D3 (153 atoms): 1,737 s on 16 vCPUs (Intel Xeon).", "r²SCAN+rVV10 first steps from several poses in the DFT code, 3 runs (153 atoms): 1,566 to 3,315 s each on 8 vCPUs (AMD EPYC, Intel Xeon).", "r²SCAN+rVV10 relaxation, 4 runs (153 atoms): 343 to 1,380 s each on 8 vCPUs (AMD EPYC).", "r²SCAN+rVV10 single point, 3 runs (153 atoms): 849 to 1,544 s each on 16 vCPUs (AMD EPYC, Intel Xeon).", "rev-vdW-DF2 relaxation (153 atoms): 714 s on 8 vCPUs (AMD EPYC).", "rev-vdW-DF2 single point (153 atoms): 108 s on 32 vCPUs (AMD EPYC).", "run in the DFT code that needed more memory: 285 s on 8 vCPUs (AMD EPYC).", "vdW-DF2 relaxation (153 atoms): 848 s on 16 vCPUs (AMD EPYC).", "vdW-DF2 single point (153 atoms): 99 s on 32 vCPUs (AMD EPYC)."]}